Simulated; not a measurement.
{"formula": "Ba2MgGa", "space_group": "Cmcm", "property": "magnetic ground state among collinear orders", "method": {"name": "r²SCAN", "program": "dft", "known_error": "On metals with no moment on V to Ni or in an f shell in our tests, it told rightly whether a magnet has a net moment or is an antiferromagnet in 4 of 7, gave moments to 7 of 18 that have no magnetic order, and made weak magnets' moments several times too large. Its competing phases and elements may have used any of our builds. Put on one zero, their energies agreed within 0.13 meV per atom in nine of ten, but about one magnetic run in fifty ended in another state."}, "notes": ["The moments are spins alone, and a site's is that within a sphere whose radius is about 0.4 of its atom's shortest bond.", "The polarisation is averaged over about 0.1 eV."], "caution": "Some of these results are doubtful; see the notes after them.", "values": {"magnetic_order": "ferromagnetic", "kind_of_order_is_decided_in_this_method": true, "net_moment_μB_per_formula_unit": 0.48, "magnetisation_T": 0.04, "site_moments_μB": {"Ba": 0.08, "Ga": -0.04}, "spin_polarisation_at_fermi_level_percent": 21, "list_of_orders": [{"order": "parallel spins", "energy_meV_per_magnetic_atom": 0}, {"order": "no moments", "energy_meV_per_magnetic_atom": 1.6}]}, "structure": {"cell": {"a": 10.593, "b": 8.633, "c": 6.153}, "sites": [["Ba", "8g", 0.1703, 0.3608, 0.25], ["Mg", "4a", 0, 0, 0], ["Ga", "4c", 0, 0.7223, 0.25]], "relaxed_in": "r²SCAN", "starting_structure": "a calculated one from the Alexandria database"}, "ground_state": {"method": "r²SCAN", "program": "dft", "energy_above_hull_meV_per_atom": 0}, "notes_on_the_results": {"notes": ["By their coarse meshes of k-points, the list's energies can be several meV off.", "DFT often gives a metal weak moments that the real one lacks, so this one's may not be real.", "This is the lowest state found from seven collinear starts. The list's distances and energies, per Ba, are from rougher runs with fewer k-points, on the structure relaxed from parallel spins. With the two compared states relaxed and with the full k-points, the best other state lies 7.0 meV per Ba higher."]}}